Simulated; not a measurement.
{"formula": "TlGdSe4", "space_group": "P4/nbm", "property": "Bader charges", "method": {"name": "r²SCAN+rVV10, with Bader's analysis of the density", "program": "our DFT code", "known_error": "In our tests on over 100 crystals, our DFT code's and VASP's mean charges of an element differed by 0.01 e in the median, and by about 0.3 e at most, in perchlorates, where our DFT code's match a calculation with all the electrons."}, "notes": ["A Bader charge is not an oxidation state: in a salt it's usually smaller, and in an alloy it also counts how the atoms share the space.", "Our own script averages the atoms' charges, and gives any maximum of the density on a bond between two like atoms of a non-metal or metalloid to those atoms.", "The values leave out spin–orbit coupling.", "The remaining notes are on the crystal's structure and ground state.", "Without spin–orbit coupling, a narrow gap in r²SCAN+rVV10 of a compound of Sb, Te, Hg or Tl can be too wide as well as too narrow.", "r²SCAN+rVV10 can choose the wrong magnetic order, or give one to a crystal that really has none."], "values": {"mean_charges_e": {"Tl": 0.59, "Gd": 1.81, "Se": -0.6}, "mean_basin_volumes_Å3": {"Tl": 31.0, "Gd": 17.0, "Se": 28.2}}, "structure": {"origin_choice": 2, "cell": {"a": 6.256, "c": 8.21}, "sites": [["Tl", "2a", 0.25, 0.25, 0], ["Gd", "2b", 0.25, 0.25, 0.5], ["Se", "8m", 0.1148, 0.8852, 0.2883]], "relaxed_in": "r²SCAN+rVV10", "starting_structure": "a calculated one, made by putting other elements into a structure from the Materials Project or the Crystallography Open Database and relaxing it with the learned potential PET-OMat"}, "ground_state": {"method": "r²SCAN+rVV10", "program": "our DFT code", "energy_above_hull_meV_per_atom": 0, "magnetic_order": "antiferromagnetic"}, "run_times": {"this_property": ["Our DFT code, r²SCAN+rVV10 single point with Bader charges (24 atoms, 72 k-points, spin-polarised): 3.2 min on 16 vCPUs (Intel Xeon)."]}}